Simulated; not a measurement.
{"formula": "BaNiRuP2", "space_group": "I-4m2", "property": "relaxed structure and formation energy", "method": {"name": "r²SCAN", "program": "dft", "known_error": "On magnetic metals in our tests, it missed measured formation enthalpies by 0.08 eV per atom and volumes by 2% on average. Its competing phases and elements may have used any of our builds. Put on one zero, their energies agreed within 0.13 meV per atom in nine of ten, but about one magnetic run in fifty ended in another state."}, "notes": ["A learned potential took the relaxation's first steps, and DFT finished it. No distortion of lower symmetry was looked for, except any that an order of spins or orbitals brings, so the crystal may be unstable against one.", "The hull is built from a list of measured and predicted phases of these elements, in the same method. Most of those were relaxed by a learned potential and then loosely by DFT, which in a few left the potential's cell as it was.", "In our tests the cohesive energies of 22 transition metals missed by 0.4 eV per atom on average, and a compound carries its elements' errors in proportion.", "The states at the Fermi level are averaged over about 0.1 eV.", "Our list of phases has no other structure of this formula, so none was compared."], "caution": "Some of these results are doubtful; see the notes after them.", "values": {"formation_energy_eV_per_atom": -0.947, "energy_above_hull_meV_per_atom": 37, "cohesive_energy_eV_per_atom": 4.9, "band_gap_eV": 0.0, "states_at_fermi_level_per_eV_per_atom": 0.62, "unenhanced_sommerfeld_coefficient_mJ_per_K2_per_mol_of_atoms": 1.47, "density_g_per_cm3": 6.26, "volume_Å3_per_atom": 19.06, "magnetic_order": "ferromagnetic", "kind_of_order_is_decided_in_this_method": false, "net_moment_μB_per_formula_unit": 0.52, "dimensions_of_bonding": 3, "is_polar": false, "nearest_neighbours_Å": {"Ni–P": 2.29, "Ru–P": 2.29, "Ba–P": 3.37}, "neighbours": {"Ba": "8 P at 3.37 Å [BaP₈ cube]", "Ni": "4 P at 2.29 Å and 4 Ru at 2.74 Å [NiP₄ tetrahedron, angles 107 to 116°]", "Ru": "4 P at 2.29 Å and 4 Ni at 2.74 Å [RuP₄ tetrahedron, angles 107 to 116°]", "P": "2 Ni at 2.29 Å, 2 Ru at 2.29 Å and 4 Ba at 3.37 Å"}, "shortest_distances_of_other_pairs_Å": {"Ba–Ni": 3.72, "Ba–Ru": 3.72, "Ba–Ba": 3.87, "Ni–Ni": 3.87, "Ru–Ru": 3.87}, "lowest_mixture_of_other_formulas": [{"formula": "BaNi2P2", "space_group": "I4/mmm", "share_of_atoms": 0.5, "formation_energy_eV_per_atom": -0.885, "structure_is_from": "the Materials Project"}, {"formula": "BaRu2P2", "space_group": "I4/mmm", "share_of_atoms": 0.5, "formation_energy_eV_per_atom": -1.083, "structure_is_from": "the Materials Project"}], "energy_above_that_mixture_meV_per_atom": 37}, "structure": {"cell": {"a": 3.872, "c": 12.713}, "sites": [["Ba", "2a", 0, 0, 0], ["Ni", "2c", 0, 0.5, 0.25], ["Ru", "2d", 0, 0.5, 0.75], ["P", "4e", 0, 0, 0.346]], "relaxed_in": "r²SCAN", "before_relaxation": {"source": "a calculated one from the Alexandria database", "space_group": "I-4m2", "cell": {"a": 3.897, "c": 12.74}, "sites": [["Ba", "2a", 0, 0, 0], ["Ni", "2c", 0, 0.5, 0.25], ["Ru", "2d", 0, 0.5, 0.75], ["P", "4e", 0, 0, 0.3473]]}}, "notes_on_the_results": {"notes": ["Through its 8 P, Ba shares faces with 4 Ba, edges with 4 Ba, 4 Ni and 4 Ru, and corners with 8 Ni and 8 Ru. Through its 4 P, Ni shares edges with 4 Ba and 4 Ru, and corners with 8 Ba and 4 Ni (Ni–P–Ni 116°). Through its 4 P, Ru shares edges with 4 Ba and 4 Ni, and corners with 8 Ba and 4 Ru (Ru–P–Ru 116°).", "The formation energy is relative to bcc Ba, ferromagnetic fcc Ni, hcp Ru and black P (measured enthalpies usually start from red P or else from white P, which lies higher).", "The magnetic order is undecided, since the lowest states are too close to rank with confidence. DFT often gives a metal weak moments that the real one lacks, so this one's may not be real."]}, "run_times": {"relaxation_and_ground_state": ["The learned potential PET-OMat, first guess at the structure, which DFT may not use (5 atoms): 9 s on 4 vCPUs (AMD EPYC).", "r²SCAN single point, 10 runs: from 7 s (5 atoms, 512 k-points, light settings) to 28 s (10 atoms, 256 k-points, spin-polarised, light settings) on 4 vCPUs (AMD EPYC), summing to 2.9 min.", "r²SCAN single point, 4 runs (spin-polarised): from 12 s (10 atoms, 288 k-points, light settings) to 17 s (20 atoms, 128 k-points, light settings) on 16 vCPUs (AMD EPYC), summing to 55 s.", "r²SCAN relaxation (5 atoms, 400 k-points, spin-polarised, 6 steps): 27 s on 4 vCPUs (AMD EPYC).", "r²SCAN relaxation, 2 runs (spin-polarised, 4 steps): 16 s (5 atoms, 972 k-points) and 18 s (10 atoms, 486 k-points) on 16 vCPUs (AMD EPYC).", "r²SCAN single point with band energies (5 atoms, 972 k-points, bands at 210 k-points, spin-polarised): 17 s on 16 vCPUs (AMD EPYC).", "Together these used 42 vCPU-minutes."]}}